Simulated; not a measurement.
{"formula": "Cs3RbCo2Cl8", "space_group": "P-3m1", "property": "magnetic ordering temperature, exchange couplings and magnons", "method": {"name": "r²SCAN+U+rVV10 (U = 2.3 eV on Co) fit to collinear orders' energies, with a classical Monte Carlo", "program": "The DFT code and UppASD 6.0.2", "known_error": "On oxides and fluorides with a U it was mostly too low, and came within a quarter of the measured ordering temperature for 7 of 9 in our first test but only 1 of 11 in a second, where it gave 0.1 to 2 times the measured one, and it was far too high for a ferromagnetic iodide."}, "notes": ["These values belong to the calculated collinear order, which may well not be the real one, and another order would have others.", "The couplings are from the energies of collinear orders, with the relaxed crystal held. 10 runs were made, in cells of up to 28 atoms. The k-meshes have 9 to 18 points.", "The Curie–Weiss temperature is much rougher than an ordering temperature, and can have the wrong sign where couplings compete.", "With the same couplings, quantum spins S would have mean-field and Curie–Weiss temperatures (S + 1)/S times as large as these classical ones.", "With a U the couplings and magnons may still be too strong. Classical spins order too low, which can hide that in the temperature.", "The remaining notes are on the crystal's structure and ground state.", "In our tests on five chlorides and bromides, the gap in r²SCAN with a U was up to 1.5 eV too narrow.", "r²SCAN+U+rVV10 can choose the wrong magnetic order, or give one to a crystal that really has none."], "caution": "Some of these results are doubtful; see the notes after them.", "structure": {"cell": {"a": 7.493, "c": 9.747}, "sites": [["Cs", "1a", 0, 0, 0], ["Cs", "2d", "1/3", "2/3", 0.3711], ["Rb", "1b", 0, 0, 0.5], ["Co", "2d", "1/3", "2/3", 0.8071], ["Cl", "2d", "1/3", "2/3", 0.0355], ["Cl", "6i", 0.1742, 0.8258, 0.709]], "relaxed_in": "r²SCAN+U+rVV10 (U = 2.3 eV on Co)", "starting_structure": "a calculated one from the Alexandria database"}, "values": {"neel_temperature_K": null}, "ground_state": {"method": "r²SCAN+U+rVV10", "program": "dft", "energy_above_hull_meV_per_atom": 59, "magnetic_order": "antiferromagnetic", "kind_of_order_is_decided_in_this_method": false}, "notes_on_the_results": {"notes": ["The fit is too poor for any of the figures below to be given as a value. Such a misfit comes from couplings of more than two spins, from orbitals that are filled differently in different orders, or from longer couplings than could be fitted.", "They are fitted to E = −Σ J e·e over pairs of unit vectors, so a positive J favours parallel spins. There are 3 couplings, out to 7.5 Å, which take in those of longer bonds. Of the couplings, 2 are too small to tell from none, and taken as none. The fit misses the energies by 0.12 meV per spin, where those energies span 0.44 meV per spin. The spins are Co 3.0 μB, by the orders' net moments.", "The chief couplings in meV, each with the first atom's number of such neighbours and how their spins lie: Co–Co −0.10 (3 at 7.39 Å, opposed).", "All of one atom's couplings add up to: Co +0.29 meV. In such a sum each counts as positive where it favours this order. In the model, parallel spins lie 0.29 meV per spin above this order, with the structure held.", "In the model this order is stable against every small turn, so no spiral, canting or other order lies lower.", "In a classical Monte Carlo (UppASD) it orders at 0.42 K, against 1.1 K in mean field. In one direction its order has next to no stiffness, since its layers or chains are hardly coupled or since couplings cancel, and a lone layer or chain of such spins never quite orders. So the Monte Carlo's figure is only an estimate: the temperature at which the order spreads across the finite sample that was simulated, or across one of its layers. Whether and where the real crystal orders would depend on its anisotropy and on quantum fluctuations, which are left out. The Curie–Weiss temperature is −1.1 K for these classical spins.", "Magnons, by UppASD's linear spin-wave theory without anisotropy: their band is 0.20 meV wide, and long waves travel at 0.09 km/s in the fastest direction. The long waves' speed in the slowest direction couldn't be settled.", "The remaining notes are on the crystal's structure and ground state.", "The magnetic order is undecided, since the lowest states are too close to rank with confidence.", "The gap depends on the order: in r²SCAN+U+rVV10 and on the same k-points, another state, with a net moment of 6.0 μB per formula unit, has a gap that is 0.09 eV narrower."]}, "run_times": {"this_property": ["r²SCAN+U+rVV10 single point, 5 runs (spin-polarised): from 20 s to 36 s (both of those: 14 atoms, 18 k-points) on 4 vCPUs (Intel Xeon), summing to 2.3 min.", "r²SCAN+U+rVV10 single point, 5 runs (28 atoms, 12 k-points, spin-polarised): 18 to 34 s each on 16 vCPUs (Intel Xeon), summing to 1.9 min.", "UppASD, classical Heisenberg Monte Carlo temperature scan with the model's ground state and spin waves (2 spins and 3 couplings per cell, supercells of some thousands of spins): 39 s on 16 vCPUs (AMD EPYC).", "Together these used 49 vCPU-minutes."]}}